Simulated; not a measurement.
{"formula": "LiTl2YCl6", "space_group": "P2_1/c", "property": "relaxed structure and formation energy", "method": {"name": "r²SCAN+rVV10", "program": "our DFT code"}, "notes": ["A learned potential took the relaxation's first steps, and DFT finished it. No distortion of lower symmetry was looked for, except any that an order of spins or orbitals brings, so the crystal may be unstable against one.", "The values with spin–orbit coupling rest on a further run, with no atom moved. All the others leave it out. In our tests on six compounds, our DFT code and VASP differed by 0.01 eV per atom on average in the coupling's effect on the formation energy.", "The hull is built from a list of measured and predicted phases of these elements, in the same method. Most of those were relaxed by a learned potential and then loosely by DFT, which in a few left the potential's cell as it was.", "In our tests the cohesive energies of 22 transition metals missed by 0.4 eV per atom on average, and a compound carries its elements' errors in proportion.", "Without spin–orbit coupling, which lowers free atoms of Tl, Pb, Bi and Po, the cohesive energy is too high.", "A label such as Cl1 counts that element's sites, in the structure's order.", "The formation energy is relative to bcc Li, hcp Tl, hcp Y (ferromagnetic in r²SCAN+rVV10, unlike the real metal; the moments lower that metal by about 40 meV per Y atom) and Cl₂ molecules.", "The gap of a halide in r²SCAN+rVV10 is typically 25 to 35% too narrow, by our tests.", "With spin–orbit coupling a gap in r²SCAN+rVV10 is usually too narrow, so it needn't be nearer the real one than the gap without."], "values": {"formation_energy_eV_per_atom": -2.02, "energy_above_hull_meV_per_atom": 15, "cohesive_energy_eV_per_atom": 3.87, "band_gap_eV": 4.51, "gap_is_direct": false, "least_direct_gap_eV": 4.75, "density_g_per_cm3": 4.56, "volume_Å3_per_atom": 26.14, "magnetic_order": "none", "formation_energy_with_spin_orbit_eV_per_atom": -1.982, "band_gap_with_spin_orbit_eV": 4.26, "least_direct_gap_with_spin_orbit_eV": 4.41, "dimensions_of_bonding": 3, "is_polar": false, "nearest_neighbours_Å": {"Li–Cl": 2.55, "Y–Cl": 2.62, "Tl–Cl": 3.21}, "neighbours": {"Li": "6 Cl at 2.55 Å [LiCl₆ octahedron]", "Tl": "8 Cl at 3.21 to 3.49 Å [2 more Cl at 3.94 to 4.00 Å]", "Y": "6 Cl at 2.62 Å [YCl₆ octahedron]", "Cl1": "1 Li at 2.55 Å, 1 Y at 2.62 Å and 3 Tl (1 at 3.21, 1 at 3.44 and 1 at 3.49 Å)", "Cl2": "1 Li at 2.55 Å, 1 Y at 2.62 Å and 3 Tl (1 at 3.22, 1 at 3.48 and 1 at 3.49 Å)", "Cl3": "1 Li at 2.55 Å, 1 Y at 2.62 Å and 2 Tl at 3.22 and 3.28 Å"}, "lowest_mixture_of_other_formulas": [{"formula": "Tl2YCl5", "space_group": "Pnma", "share_of_atoms": 0.8, "formation_energy_eV_per_atom": -2.012, "structure_is_from": "Alexandria"}, {"formula": "LiCl", "space_group": "Fm-3m", "share_of_atoms": 0.2, "formation_energy_eV_per_atom": -2.126, "structure_is_from": "the Materials Project"}], "energy_above_that_mixture_meV_per_atom": 15}, "measured": ["Measured on Tl2LiYCl6 (phase not stated): density 4.58 g/cm³ (single crystal, 1% Ce-doped)."], "structure": {"cell": {"a": 7.115, "b": 7.208, "c": 12.407, "beta": 124.75}, "sites": [["Li", "2a", 0, 0, 0], ["Tl", "4e", 0.2385, 0.0454, 0.7485], ["Y", "2d", 0.5, 0, 0.5], ["Cl", "4e", 0.1733, 0.2125, 0.4691], ["Cl", "4e", 0.2583, 0.7053, 0.47], ["Cl", "4e", 0.3071, 0.0055, 0.2462]], "relaxed_in": "r²SCAN+rVV10", "before_relaxation": {"source": "a calculated one from the Alexandria database", "space_group": "P2_1/c", "cell": {"a": 7.277, "b": 7.418, "c": 12.624, "beta": 125.02}, "sites": [["Li", "2a", 0, 0, 0], ["Tl", "4e", 0.2375, 0.0505, 0.7482], ["Y", "2d", 0.5, 0, 0.5], ["Cl", "4e", 0.1761, 0.2112, 0.4664], ["Cl", "4e", 0.2567, 0.7114, 0.4669], ["Cl", "4e", 0.3136, 0.0111, 0.2478]]}}, "notes_on_the_results": {"notes": ["Through its 6 Cl, Li shares faces with 2 Tl, edges with 4 Tl, and corners with 2 Tl and 6 Y. Through its 8 Cl, Tl shares faces with 1 Li and 1 Y, edges with 2 Li, 4 Tl and 2 Y, and corners with 1 Li, 6 Tl and 1 Y. Through its 6 Cl, Y shares faces with 2 Tl, edges with 4 Tl, and corners with 6 Li and 2 Tl.", "Another structure of this formula, one from the Materials Project in space group P-1, lies 2 meV per atom above the crystal, which counts as a tie, and has nearly the same volume.", "No moments survive from a start with parallel spins.", "The band gap is indirect, from a point near k = (0, 0.33, 0) to the zone-boundary point k = (0.5, 0, 0). The least direct gap lies at Γ. Here k is in the reciprocal axes of the conventional cell."], "on_the_method": {"known_error": "On compounds with a large volume per atom in our tests, it missed measured formation enthalpies by 0.06 eV per atom and volumes by 1.7% on average. Its competing phases and elements may have used any of our builds. Put on one zero, their energies agreed within 0.13 meV per atom in nine of ten, but about one magnetic run in fifty ended in another state."}}, "run_times": {"relaxation_and_ground_state": ["The learned potential PET-MAD, first guess at the structure, which DFT may not use (20 atoms): 10 s on 4 vCPUs (AMD EPYC).", "Our DFT code, r²SCAN+rVV10 single point (20 atoms, 24 k-points, spin-polarised): 15 s on 16 vCPUs (Intel Xeon).", "Our DFT code, r²SCAN+rVV10 single point (20 atoms, 12 k-points): 13 s on 4 vCPUs (Intel Xeon).", "Our DFT code, r²SCAN+rVV10 relaxation, 2 runs (20 atoms): 13 s (72 k-points, 2 steps) and 14 s (24 k-points, 6 steps) on 16 vCPUs (Intel Xeon).", "Our DFT code, r²SCAN+rVV10 single point with band energies, 3 runs (20 atoms, 24 k-points): from 6 s (bands at 55 k-points) to 14 s (bands at 52 k-points) on 16 vCPUs, summing to 30 s.", "Our DFT code, r²SCAN+rVV10+SOC single point with band energies, 2 runs (20 atoms, 12 k-points): 9 s (with a search for the band edges over many further k-points) and 19 s (bands at 12 k-points) on 16 vCPUs.", "Together these used 28 vCPU-minutes."]}}